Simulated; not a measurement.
{"material": "amorphous SiO₂/largely crystalline HfO₂ with an oxide layer of 75% La and 25% Lu", "family": "dipole layers between amorphous silica and largely crystalline hafnia", "design": {"dopant": "Lu", "codopant": "La", "share": 75}, "added_cations_1e14_per_cm2": {"La": 5.44, "Lu": 1.81}, "method": "Learned potentials made this structure. NEP89 quenched the two films, and PET-MAD relaxed them, and then, with every mass set to 25 u, melted the middle of the stack at 5000 K, held it at 3200 K for 4.5 ps, cooled it to 1400 K in 9 ps and then to 100 K, and relaxed it. r²SCAN at 500 eV (PAW, Γ point, dipole correction) then relaxed it for up to 12 steps, towards 0.12 eV/Å. Atoms tagged 0 stayed where the potentials put them, and those tagged 2 moved as one body. The undoped stacks' and crystalline oxides' values were calculated beforehand in the DFT code, with the same PAW files. A threshold shift is the vacuum step of a blank, which is the same stack with a layer of HfO₂, less this stack's.", "check_against_measurements": "This method missed its check: for six elements, differences between mean shifts were 0.32 V off, where 0.25 was allowed and predicting no change gives 0.44. That supports a large change's direction, and not its size. The other quantities are unchecked. No measured shift was compared for Lu.", "limits": "There is no silicon channel, gate metal or fixed charge, and the layer was put at the interface by hand. The potentials have no explicit long-range electrostatics. PET-MAD's energies favour large dipoles more than r²SCAN's do, so it probably exaggerates differences between layers. The slab's free faces can set its gap. The melt's height is fixed by an assumed volume for each oxide, which the added thickness mostly repeats.", "note": "This is one small glass. Its step scatters from glass to glass by 0.6 to 1.2 V, depending on the layer, so only the mean of many is a prediction. A state's shares are as the DFT code divides it among the atoms, and another division would give other shares.", "zero_of_the_shifts": "The blank only adds HfO₂ to HfO₂, which should shift nothing, yet its vacuum step lies 0.26 ± 0.05 V from that of the stack with no layer, for an unknown cause. So the zero of these shifts is unsure by about that much, and those from the blank were mostly more negative than the measured ones.", "threshold_shift_of_all_cells_V": {"mean": -0.518, "standard_error": 0.065, "cells": 128, "mean_from_the_stack_with_no_layer": -0.254}, "r2SCAN": {"vacuum_step_hafnia_less_silica_eV": -1.419, "slab_gap_eV": 4.363, "highest_filled_state_shares": {"O": 0.91, "Si": 0.01, "Hf": 0.01, "Lu": 0.03, "La": 0.05}, "lowest_empty_state_shares": {"O": 0.41, "Si": 0.0, "Hf": 0.58, "Lu": 0.0, "La": 0.01}, "threshold_shift_V": -0.358, "largest_force_left_eV_per_angstrom": 0.119, "dopants": {"La": {"effective_coordination_number": 5.92, "oxygen_bond_angstrom": 2.47, "share_of_its_oxygens_on_Si": 0.38, "share_of_its_oxygens_on_Hf": 0.65}, "Lu": {"effective_coordination_number": 5.24, "oxygen_bond_angstrom": 2.182, "share_of_its_oxygens_on_Si": 0.73, "share_of_its_oxygens_on_Hf": 0.36}}, "Si_O_Si_bridges": 40, "oxygens_on_one_Si": 16, "O_O_bonds": 0}, "structure_from_the_learned_potentials": {"cell_angstrom": [10.5, 10.5, 30.0], "elements": "O O Si O Si Si Si O O O O Si O O O O O O O Si O Si O Si O Si Si O O Si O Si O O O O O Si O O Si O Si Si O O Si O O O O Si Si O O O Si O Si O O O O O O O O Si O Si Si O O O O O Hf O O Hf Hf Hf O O Hf O O O O O Hf O O Hf Hf Hf Hf O O O O O Hf O Hf O O O Hf O O O O O O O Hf Hf Hf Hf Hf O Hf Hf O O O O O O Hf O O Hf O O O Hf O O Hf O O O Lu O O O O La O La O La Lu O La O O O O La La O", "tags": "10101110010010010110101010010010010000111011101000000100111001110110001011212111111121122221121212111121122121122222111111212111111121111221111111111111111111111111", "positions_angstrom": [[3.595, 1.512, 10.197], [4.858, 1.587, 7.712], [4.906, 6.739, 9.55], [4.294, 5.002, 6.791], [4.468, 5.062, 11.737], [3.924, 2.136, 11.693], [4.321, 10.48, 16.532], [9.667, 4.363, 6.195], [8.791, 8.791, 8.338], [3.569, 3.723, 11.913], [9.619, 6.216, 7.858], [8.195, 3.984, 6.816], [4.028, 5.617, 10.305], [8.882, 0.385, 5.244], [7.023, 5.058, 6.46], [3.124, 1.396, 12.89], [2.601, 3.229, 5.979], [2.083, 4.921, 13.858], [9.398, 0.801, 12.481], [2.325, 1.642, 6.08], [1.654, 8.853, 13.601], [7.65, 1.052, 6.089], [0.984, 2.922, 12.897], [9.894, 7.629, 8.595], [4.466, 6.383, 12.72], [5.708, 5.776, 7.047], [1.197, 8.036, 6.319], [9.905, 4.568, 13.876], [0.794, 8.129, 7.916], [0.125, 5.529, 6.764], [5.721, 7.564, 10.65], [8.999, 10.402, 8.344], [2.305, 1.253, 7.683], [0.737, 5.454, 11.663], [0.942, 1.291, 5.337], [7.701, 0.554, 7.641], [5.988, 5.991, 8.635], [3.509, 1.893, 8.59], [9.997, 2.639, 10.42], [4.296, 9.038, 12.217], [6.666, 3.021, 12.032], [0.524, 9.231, 5.466], [5.341, 7.856, 12.224], [0.763, 4.522, 12.982], [6.012, 4.555, 11.936], [8.339, 3.732, 8.412], [1.864, 9.077, 15.182], [3.242, 3.494, 8.599], [4.696, 9.592, 7.156], [5.389, 7.23, 6.386], [7.774, 2.646, 6.037], [4.857, 0.524, 6.454], [4.173, 8.086, 7.063], [8.882, 5.082, 10.687], [3.883, 7.493, 8.557], [3.593, 0.827, 5.471], [8.745, 3.592, 9.986], [3.008, 10.282, 15.511], [9.888, 6.268, 11.258], [1.544, 5.079, 7.424], [6.196, 0.616, 5.556], [5.496, 1.93, 11.968], [7.48, 2.86, 10.67], [10.179, 7.388, 10.148], [0.556, 6.672, 5.698], [9.076, 0.325, 9.878], [3.916, 1.192, 17.522], [10.387, 0.167, 5.824], [2.803, 8.039, 6.203], [2.924, 4.26, 7.194], [10.055, 1.039, 10.98], [10.269, 0.291, 7.434], [4.771, 2.684, 21.336], [8.301, 1.155, 21.91], [5.862, 4.481, 22.933], [1.556, 3.033, 18.36], [1.587, 6.227, 23.909], [4.77, 6.208, 21.495], [3.219, 0.918, 20.112], [1.048, 6.368, 20.252], [7.489, 6.634, 16.862], [2.499, 2.974, 14.453], [4.857, 3.539, 18.254], [8.241, 7.943, 21.994], [9.272, 0.978, 23.687], [7.046, 2.747, 20.239], [9.5, 2.836, 19.244], [5.86, 0.98, 22.94], [8.058, 2.728, 24.034], [2.917, 7.979, 23.871], [6.75, 6.233, 22.314], [7.618, 8.22, 18.174], [7.828, 4.928, 17.944], [1.587, 9.724, 23.913], [3.879, 7.958, 22.029], [6.751, 2.73, 22.315], [1.048, 2.852, 20.248], [8.056, 6.223, 24.03], [2.911, 7.981, 20.084], [2.759, 4.439, 20.205], [7.563, 8.453, 15.648], [6.61, 0.993, 18.408], [9.274, 4.479, 23.674], [0.847, 2.304, 15.449], [4.935, 1.832, 19.176], [2.913, 0.976, 23.86], [10.336, 2.721, 22.971], [4.182, 6.199, 17.53], [6.751, 9.73, 22.318], [8.22, 4.438, 21.927], [2.274, 6.286, 22.026], [8.056, 9.724, 24.04], [10.335, 6.226, 22.974], [10.334, 9.724, 22.983], [5.86, 7.98, 22.941], [0.547, 4.474, 24.747], [3.813, 4.482, 21.996], [3.867, 0.936, 22.087], [7.463, 10.066, 16.82], [8.569, 4.601, 19.835], [3.082, 4.533, 18.145], [7.489, 3.092, 13.404], [9.272, 7.979, 23.683], [8.547, 7.939, 19.936], [2.915, 4.48, 23.859], [1.809, 9.512, 18.216], [0.348, 0.868, 20.132], [2.401, 9.735, 22.064], [5.757, 0.414, 15.881], [7.323, 6.308, 20.358], [3.101, 7.86, 17.985], [4.853, 9.712, 21.468], [0.547, 0.979, 24.756], [8.33, 1.147, 19.741], [6.657, 7.82, 13.11], [9.66, 6.293, 19.269], [0.143, 4.579, 20.695], [1.586, 2.726, 23.907], [0.546, 7.973, 24.755], [9.018, 0.125, 18.097], [1.58, 9.793, 20.163], [9.073, 6.292, 15.805], [7.594, 9.775, 20.43], [2.286, 2.654, 22.025], [9.48, 2.277, 14.122], [2.441, 4.33, 16.256], [2.432, 7.763, 15.976], [8.541, 0.468, 15.352], [4.578, 9.083, 17.338], [3.92, 5.941, 15.149], [0.982, 0.328, 10.937], [6.355, 3.048, 16.123], [0.171, 8.294, 20.391], [7.761, 5.672, 13.668], [2.47, 10.005, 12.12], [4.437, 3.455, 14.782], [9.025, 9.154, 13.933], [8.627, 3.193, 15.919], [0.4, 9.572, 15.656], [6.296, 5.607, 15.562], [9.289, 7.034, 12.534], [0.554, 0.818, 17.238], [10.284, 4.525, 16.612], [1.731, 6.198, 18.396]]}, "structure_after_r2SCAN": {"cell_angstrom": [10.5, 10.5, 30.0], "elements": "O O Si O Si Si Si O O O O Si O O O O O O O Si O Si O Si O Si Si O O Si O Si O O O O O Si O O Si O Si Si O O Si O O O O Si Si O O O Si O Si O O O O O O O O Si O Si Si O O O O O Hf O O Hf Hf Hf O O Hf O O O O O Hf O O Hf Hf Hf Hf O O O O O Hf O Hf O O O Hf O O O O O O O Hf Hf Hf Hf Hf O Hf Hf O O O O O O Hf O O Hf O O O Hf O O Hf O O O Lu O O O O La O La O La Lu O La O O O O La La O", "tags": "10101110010010010110101010010010010000111011101000000100111001110110001011212111111121122221121212111121122121122222111111212111111121111221111111111111111111111111", "positions_angstrom": [[3.494, 1.49, 10.192], [4.858, 1.587, 7.712], [4.864, 6.698, 9.549], [4.294, 5.002, 6.791], [4.2, 5.055, 11.701], [3.701, 2.133, 11.703], [3.672, 10.446, 16.504], [9.667, 4.363, 6.195], [8.791, 8.791, 8.338], [3.31, 3.716, 11.831], [9.619, 6.216, 7.858], [8.195, 3.984, 6.816], [3.904, 5.597, 10.231], [8.882, 0.385, 5.244], [7.023, 5.058, 6.46], [2.897, 1.423, 12.919], [2.601, 3.229, 5.979], [1.846, 4.796, 13.828], [9.111, 0.742, 12.503], [2.325, 1.642, 6.08], [1.167, 8.816, 13.518], [7.65, 1.052, 6.089], [0.637, 2.845, 12.946], [9.894, 7.629, 8.595], [4.144, 6.354, 12.712], [5.708, 5.776, 7.047], [1.197, 8.036, 6.319], [9.667, 4.59, 13.954], [0.794, 8.129, 7.916], [0.125, 5.529, 6.764], [5.553, 7.535, 10.721], [8.999, 10.402, 8.344], [2.305, 1.253, 7.683], [0.45, 5.423, 11.715], [0.942, 1.291, 5.337], [7.701, 0.554, 7.641], [5.988, 5.991, 8.635], [3.509, 1.893, 8.59], [9.706, 2.672, 10.578], [4.017, 8.985, 12.282], [6.424, 3.068, 11.925], [0.524, 9.231, 5.466], [5.056, 7.799, 12.268], [0.485, 4.456, 13.002], [5.745, 4.58, 11.936], [8.339, 3.732, 8.412], [1.295, 9.046, 15.099], [3.242, 3.494, 8.599], [4.696, 9.592, 7.156], [5.389, 7.23, 6.386], [7.774, 2.646, 6.037], [4.857, 0.524, 6.454], [4.173, 8.086, 7.063], [8.614, 5.113, 10.69], [3.883, 7.493, 8.557], [3.593, 0.827, 5.471], [8.517, 3.617, 10.009], [2.428, 10.25, 15.404], [9.631, 6.275, 11.277], [1.544, 5.079, 7.424], [6.196, 0.616, 5.556], [5.275, 1.961, 12.024], [7.137, 2.926, 10.504], [10.074, 7.359, 10.166], [0.556, 6.672, 5.698], [8.987, 0.329, 9.875], [3.282, 1.224, 17.413], [10.387, 0.167, 5.824], [2.803, 8.039, 6.203], [2.924, 4.26, 7.194], [9.843, 1.067, 11.053], [10.269, 0.291, 7.434], [3.774, 2.77, 21.406], [7.366, 1.163, 21.914], [4.88, 4.536, 22.928], [0.619, 3.158, 18.344], [0.605, 6.283, 23.905], [3.811, 6.268, 21.486], [2.381, 0.927, 20.065], [0.169, 6.516, 20.168], [6.989, 6.679, 16.888], [2.138, 2.86, 14.553], [4.04, 3.55, 18.41], [7.272, 8.053, 21.986], [8.29, 1.034, 23.683], [5.945, 2.512, 20.28], [8.529, 2.911, 19.455], [4.878, 1.036, 22.935], [7.076, 2.784, 24.029], [1.935, 8.034, 23.866], [5.768, 6.289, 22.31], [6.723, 8.275, 18.151], [6.954, 4.87, 17.948], [0.606, 9.78, 23.908], [2.904, 8.012, 22.042], [5.769, 2.785, 22.31], [0.084, 2.971, 20.228], [7.074, 6.278, 24.025], [1.97, 7.999, 20.071], [1.824, 4.513, 20.215], [7.124, 8.454, 15.668], [5.943, 1.174, 18.218], [8.292, 4.534, 23.67], [0.418, 2.221, 15.465], [4.17, 1.795, 19.174], [1.931, 1.032, 23.856], [9.354, 2.776, 22.966], [3.418, 6.217, 17.642], [5.769, 9.786, 22.313], [7.239, 4.45, 21.885], [1.295, 6.364, 22.018], [7.074, 9.78, 24.036], [9.353, 6.282, 22.969], [9.352, 9.78, 22.978], [4.878, 8.036, 22.937], [-0.434, 4.529, 24.742], [2.842, 4.543, 22.008], [2.901, 1.005, 22.087], [6.828, 10.063, 16.782], [7.73, 4.8, 19.826], [2.336, 4.578, 18.21], [7.364, 3.16, 13.202], [8.291, 8.034, 23.678], [7.635, 8.103, 19.929], [1.933, 4.536, 23.854], [0.993, 9.544, 18.166], [-0.484, 0.955, 20.116], [1.429, 9.789, 22.054], [5.12, 0.213, 15.83], [6.449, 6.405, 20.369], [2.297, 7.887, 17.961], [3.876, 9.759, 21.483], [-0.435, 1.034, 24.752], [7.464, 1.166, 19.763], [6.356, 7.783, 13.182], [8.73, 6.465, 19.124], [-0.776, 4.769, 20.645], [0.604, 2.781, 23.903], [-0.436, 8.029, 24.75], [8.259, 0.012, 18.248], [0.735, 9.888, 20.105], [8.564, 6.286, 15.835], [6.546, 9.844, 20.399], [1.288, 2.705, 22.01], [9.109, 2.253, 14.122], [1.893, 4.307, 16.278], [1.811, 7.732, 15.925], [8.075, 0.505, 15.459], [3.775, 9.104, 17.426], [3.452, 5.9, 15.206], [0.814, 0.467, 11.001], [5.92, 3.169, 16.42], [-0.742, 8.406, 20.359], [7.455, 5.614, 13.724], [2.205, 10.008, 12.196], [4.022, 3.464, 14.97], [8.516, 9.133, 13.887], [8.165, 3.238, 15.887], [-0.175, 9.52, 15.556], [5.817, 5.701, 15.582], [8.959, 7.035, 12.521], [-0.3, 0.78, 17.148], [9.903, 4.572, 16.532], [0.871, 6.225, 18.318]]}, "run_times": ["melt and quench of 2 cells with the learned potential PET-MAD, 64 runs (164 atoms): 2,238 to 6,788 s each on 4 vCPUs (AMD EPYC, Intel Xeon).", "r²SCAN relaxation, 128 runs (164 atoms): 142 to 1,430 s each on 16 vCPUs (AMD EPYC, Intel Xeon).", "HSE06 single point, 4 runs (164 atoms): 454 to 847 s each on 16 vCPUs (AMD EPYC, Intel Xeon)."]}